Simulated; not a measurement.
{"formula": "Ti5Ga4", "space_group": "P6_3/mcm", "property": "surface energy and work function", "of": {"face": "(1 0 -1 0)", "terminations": ["Ti, with Ti at 0.36 Å and Ga at 0.68 Å beneath it as cut", "TiGa2, with Ti at 1.90 Å beneath it as cut"]}, "method": {"name": "r²SCAN on a slab", "program": "dft", "known_error": "In our r²SCAN tests on four faces of Fe and Ni, work functions were 0.25 to 1.0 eV too low, and Fe's mean surface energy matched measurement; other magnets' are untested."}, "notes": ["The surface stress is rough: in our test on one face of a metal, it went from 0.8 to 1.9 N/m with the mesh and the thickness.", "The moments are sizes, for each element's outermost atoms, however deep those lie. Each is within a sphere whose radius is about 0.4 of its atom's shortest bond, so a change in that bond at the face changes the value by that alone.", "The cut breaks 28.3 Ti–Ga (2.58 to 2.80 Å) and 18.8 Ti–Ti (3.15 to 3.49 Å) bonds per nm², for the two new faces together.", "The slab's two sides differ, so its energy and stress are their means, and any pair of numbers is in the order of the terminations.", "The slab is bare and stoichiometric. A learned potential (PET-OMat) chose its cut and starting positions, from which r²SCAN relaxed it, with its middle held. A reconstruction may have been missed, and no other thickness was tried.", "The remaining notes are on the crystal's structure and ground state.", "r²SCAN can give a metal moments that are too large, or that the real one lacks, and can choose the wrong order."], "caution": "Some of these results are doubtful; see the notes after them.", "structure": {"cell": {"a": 7.831, "c": 5.423}, "sites": [["Ti", "4d", "1/3", "2/3", 0], ["Ti", "6g", 0.2807, 0, 0.25], ["Ga", "2b", 0, 0, 0], ["Ga", "6g", 0.6196, 0, 0.25]], "relaxed_in": "r²SCAN", "starting_structure": "a measured one from the Crystallography Open Database", "slab": {"atoms": 36, "thickness_A": 13.6, "surface_cell": {"a": 5.42, "b": 7.83, "gamma": 90.0}}}, "values": {"mean_surface_energy_J_per_m2": 1.78, "work_function_eV": [3.92, 4.65], "mean_tensile_surface_stress_averaged_over_directions_N_per_m": 2.4, "outer_atoms_move_out_from_slab_middle_A": [{"Ti": -0.17}, {"Ga": {"least": -0.04, "greatest": 0.42}, "Ti": -0.17}], "moment_within_spheres_of_topmost_atoms_μB": [{"Ti": 0.68}, {"Ti": 0.34}], "their_moment_within_spheres_in_the_crystal_μB": [{"Ti": 0.16}, {"Ti": 0.16}]}, "ground_state": {"method": "r²SCAN", "program": "dft", "energy_above_hull_meV_per_atom": 18, "magnetic_order": "ferromagnetic", "kind_of_order_is_decided_in_this_method": false}, "notes_on_the_results": {"notes": ["Those differ slightly, which adds to the error of any difference between the runs, and can by itself fail a check.", "The slab was started in the crystal's magnetic order, and no other was tried, but the spins of some Ti atoms near a face turned over.", "The remaining notes are on the crystal's structure and ground state.", "The magnetic order is undecided, since the lowest states are too close to rank with confidence."]}, "run_times": {"this_property": ["The learned potential PET-OMat, first guess at the structure, which DFT may not use (18 atoms): 11 s on 4 vCPUs (Intel Xeon).", "The learned potential PET-OMat, screening and relaxations of candidate slabs, 4 runs: from 46 s (at most 96 atoms, 1 face) to 4.2 min (at most 96 atoms, 11 faces) on 16 vCPUs (AMD EPYC), summing to 7.1 min.", "r²SCAN relaxation in a fixed cell (36 atoms, 35 k-points, spin-polarised, cell with vacuum, 4 steps): 13 min on 16 vCPUs (AMD EPYC).", "r²SCAN single point, 10 runs (spin-polarised): from 20 s (18 atoms, 588 k-points) to 8.2 min (54 atoms, 42 k-points, cell with vacuum) on 16 vCPUs (AMD EPYC), summing to 33 min.", "r²SCAN relaxation in a fixed cell, 5 runs (spin-polarised, cell with vacuum): from 94 s (36 atoms, 25 k-points, 6 steps) to 9.6 min (54 atoms, 20 k-points, 7 steps) on 16 vCPUs (AMD EPYC), summing to 29 min.", "Together these used 22 vCPU-hours.", "These runs were for 6 cuts of its faces together."]}}